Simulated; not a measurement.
{"formula": "Sn4Sb2P", "space_group": "R-3m", "property": "Mössbauer parameters", "of": {"nucleus": "119Sn"}, "method": {"name": "r²SCAN+rVV10", "program": "dft", "known_error": "In our tests its isomer shifts missed 27 measured ones by 0.12 mm/s on average, and its splittings were typically a quarter off, and too large for tin(II)."}, "notes": ["The parameters are for atoms at rest. Velocities are for the γ ray of 23.87 keV. The splitting has the sign of eQVzz, for the excited level's tabulated quadrupole moment Q of −132 mb (Stone, IAEA, INDC(NDS)-0833, 2021). A site's number counts its element's sites in the structure's order.", "The isomer shift is against CaSnO₃ or SnO₂, from the density at the nucleus by a straight line that is fitted to the measured shifts of 27 sites. How well it ranks similar crystals hasn't been tested.", "Spin–orbit coupling is left out, which can move the gradients at and beside Sn and Sb. In our tests it moved some heavy elements' by next to nothing, and Bi's in Bi₂Se₃ by over half."], "caution": "Some of these results are doubtful; see the notes after them.", "values": {"sites": {"Sn1": {"isomer_shift_mm_per_s": 2.5, "quadrupole_splitting_mm_per_s": 0.23, "Vzz_1e21_V_per_m2": -2.82, "asymmetry": 0, "Vzz_axis": "along c"}, "Sn2": {"isomer_shift_mm_per_s": 2.93, "quadrupole_splitting_mm_per_s": 0.01}}, "mean_isomer_shift_mm_per_s": 2.72}, "structure": {"cell": {"a": 4.212, "c": 36.912}, "sites": [["Sn", "6c", 0, 0, 0.1377], ["Sn", "6c", 0, 0, 0.2941], ["Sb", "6c", 0, 0, 0.4277], ["P", "3a", 0, 0, 0]], "relaxed_in": "r²SCAN+rVV10", "starting_structure": "a calculated one, made by putting other elements into a structure from the Materials Project or the Crystallography Open Database and relaxing it with the learned potential PET-OMat"}, "ground_state": {"method": "r²SCAN+rVV10", "program": "dft", "energy_above_hull_meV_per_atom": 24, "magnetic_order": "none"}, "notes_on_the_results": {"notes": ["At Sn1, a coarser mesh of k-points changes the quadrupole splitting by 0.02 mm/s.", "At Sn2, a coarser mesh of k-points changes the quadrupole splitting by 0.01 mm/s.", "So its gradient, in 10²¹ V/m², isn't given as a value: Vzz = −0.179 along c and η = 0.", "By Löwdin's projections, Sn1's valence shell holds 1.57 s and 2.39 p electrons, of which the p orbital along the axis of Vzz holds 0.84 electrons, and the two across it 0.78 each on average; Sn2's valence shell holds 1.70 s and 2.06 p electrons, of which the p orbital along the axis of Vzz holds 0.69 electrons, and the two across it 0.69 each on average. These counts move charge from anions to cations, so they compare only between sites with like neighbours, and to about 0.03 electron. In our tests an imbalance of under 0.2 electron followed the gradient poorly. In a few test crystals an s electron was worth about +3.6 mm/s of shift, and a p electron −0.4."]}, "run_times": {"this_property": ["r²SCAN+rVV10 single point with electric field gradients, 2 runs (7 atoms): 8 s (1,024 k-points) and 16 s (2,700 k-points) on 16 vCPUs (AMD EPYC).", "r²SCAN+rVV10 single point (7 atoms, 578 k-points): 29 s on 4 vCPUs (AMD EPYC).", "Together these used 8.3 vCPU-minutes."]}}